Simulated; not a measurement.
{"formula": "Hf5FeSn3", "space_group": "P6_3/mcm", "property": "orbital make-up of the electronic states", "method": {"name": "r²SCAN, with Löwdin's projections of the states", "program": "our DFT code", "known_error": "In our tests on 61 crystals, our DFT code and VASP agreed within 0.05 eV on a centre and 1 point on a share nine times in ten, but another choice of orbitals often changes a share by 10 to 60% of itself, and typically moves a centre by 0.1 eV, or by 0.3 for an early metal's d and 0.7 for a metal's p."}, "notes": ["Our DFT code projects the states on free atoms' orbitals, made orthogonal by Löwdin's method, and our own script averages over energy, so counts and shares are approximate.", "A shell's centre is the mean energy of the middle 80% of its filled states, over all its element's atoms, and its marks are the means around their 10% and 90% points. Its count includes its share of the bonds, so a formally empty shell has one too.", "Energies are from the Fermi level, and states are counted down to −12 eV, or −17 for Hf 5d, Sn 5s and Sn 5p. A shell may have gaps between its marks, so its centre is a mean and needn't be a level. Weight in a distant band can pull a mark far out, and the centre too.", "Densities of states are of both spins, and are converged to about 5%, except beside narrow peaks and in dips. Those at the Fermi level are averaged over about 0.1 eV, so beside a steep edge they take in its tail.", "The rest of the states lies in shells that aren't named, such as most elements' outer s, or in no orbital, as between the atoms. Most metals' empty p shells aren't projected on, so their neighbours' counts and shares take in part of that weight.", "These states are calculated without spin–orbit coupling, which would split Hf 5d and Sn 5p.", "The remaining notes are on the crystal's structure and ground state.", "r²SCAN puts the magnetic metals Cr, Fe and Co too low in energy beside many of their compounds, so one that has been made can seem unstable, most of all where that element is among its competing phases.", "r²SCAN can give a metal moments that are too large, or that the real one lacks, and can choose the wrong order."], "structure": {"cell": {"a": 8.571, "c": 5.783}, "sites": [["Hf", "4d", "1/3", "2/3", 0], ["Hf", "6g", 0.2568, 0, 0.25], ["Fe", "2b", 0, 0, 0], ["Sn", "6g", 0.6101, 0, 0.25]], "relaxed_in": "r²SCAN", "starting_structure": "a calculated one from the Open Quantum Materials Database"}, "values": {"filled_shells": {"Hf 5d": {"electrons_per_atom": 3.2, "centre_eV": -1.96, "lower_mark_eV": -5.5, "upper_mark_eV": -0.3}, "Fe 3d": {"electrons_per_atom": 6.7, "centre_eV": -2.19, "lower_mark_eV": -3.5, "upper_mark_eV": -0.9}, "Sn 5s": {"electrons_per_atom": 1.3, "centre_eV": -8.09, "lower_mark_eV": -9.6, "upper_mark_eV": -4.5}, "Sn 5p": {"electrons_per_atom": 3.0, "centre_eV": -3.03, "lower_mark_eV": -5.7, "upper_mark_eV": -1.2}}, "states_at_the_fermi_level_per_eV_per_atom": 0.57, "mean_states_per_eV_per_atom_in_ranges_from_the_fermi_level": {"−1.5 to 0 eV": 0.83, "−0.3 to 0 eV": 0.67, "0 to 0.3 eV": 0.59, "0 to 1.5 eV": 0.51}, "shares_at_the_fermi_level_percent": {"Hf 5d": 78, "Fe 3d": 7, "Sn 5p": 7, "Sn 5s": 1, "the rest": 7}, "states_at_the_fermi_level_per_eV_per_atom_of_its_element": {"Hf 5d": 0.8, "Fe 3d": 0.38, "Sn 5s": 0.009, "Sn 5p": 0.11}}, "ground_state": {"method": "r²SCAN", "program": "our DFT code", "energy_above_hull_meV_per_atom": 34, "magnetic_order": "ferromagnetic"}, "notes_on_the_results": {"notes": ["Within 1.5 eV of the Fermi level the density of states, per eV and atom and averaged over about 0.1 eV, is highest (1.11) at −1.20 eV. Within 1.5 eV of the Fermi level it is lowest (0.33) at +0.85 eV."]}, "run_times": {"this_property": ["Our DFT code, r²SCAN single point with density of states (18 atoms, 150 k-points, 972-point k-mesh for the density of states, spin-polarised): 4.1 min on 16 vCPUs (Intel Xeon)."]}}